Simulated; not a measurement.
{"series": "Ions by the loss of X from B(iPr)X2, in the gas", "what_changes": "the ligand X", "about": "These values are gathered from the members' own records, and the series may have further members that aren't given here. A pair of members is compared in the methods that have both. The methods disagree on it if two put it in opposite orders, each by more than any stated margin, and it's otherwise too close to tell if one is within that margin. Signs are counted likewise. A percentage is null where the mean size is within the margin. Agreement between methods doesn't show that they're right.", "quantities": [{"quantity": "the threshold at 0 K of dissociative attachment, with the electron on what is lost, in eV", "methods_and_checks": ["A threshold is the least energy that an electron has to bring for the parts at rest, with no barrier or resonance calculated, and a negative one means that the step gives out energy. Single points in PySCF, in a triple-zeta basis with diffuse functions (quadruple zeta for CCSD(T)), on ωB97X-D3(BJ) structures, with a shared spin–orbit shift and, unless the value is vertical, zero-point energy. A member may never have been made. Each ion has the lowest form that any start reached. Other isomers weren't searched for, and may lie lower. Thresholds of attachment aren't checked against measurements."], "members": [{"member": "e⁻ + BH2(iPr) → BH(iPr) + H⁻ (X = H)", "ωB97M-V": 3.72, "PBE0-D3(BJ)": 3.68, "r²SCAN-D4": 3.56, "B2GP-PLYP-D3(BJ)": 3.85, "CCSD(T)": 3.72}, {"member": "e⁻ + BMe2(iPr) → BMe(iPr) + CH3⁻ (X = Me)", "ωB97M-V": 4.43, "PBE0-D3(BJ)": 4.36, "r²SCAN-D4": 4.2, "B2GP-PLYP-D3(BJ)": 4.37, "CCSD(T)": 4.34}, {"member": "e⁻ + B(iPr)Cl2 → B(iPr)Cl + Cl⁻ (X = Cl)", "ωB97M-V": 1.72, "PBE0-D3(BJ)": 1.62, "r²SCAN-D4": 1.52, "B2GP-PLYP-D3(BJ)": 1.64, "CCSD(T)": 1.67}], "agreement": {"margin": 0.05, "all methods": {"on_each_member's_sign": {"agree": 3, "disagree": 0}, "on_each_pair's_order": {"agree": 3, "disagree": 0}}, "PBE0-D3(BJ) against ωB97M-V": {"on_each_member's_sign": {"agree": 3, "disagree": 0}, "on_each_pair's_order": {"agree": 3, "disagree": 0}, "mean_difference": -0.07, "mean_absolute_difference_as_percent_of_the_mean_size": 2.1, "mean_absolute_difference_in_changes_between_members_as_percent_of_their_mean_size": 2.2}, "r²SCAN-D4 against ωB97M-V": {"on_each_member's_sign": {"agree": 3, "disagree": 0}, "on_each_pair's_order": {"agree": 3, "disagree": 0}, "mean_difference": -0.197, "mean_absolute_difference_as_percent_of_the_mean_size": 6.0, "mean_absolute_difference_in_changes_between_members_as_percent_of_their_mean_size": 2.6}, "B2GP-PLYP-D3(BJ) against ωB97M-V": {"on_each_member's_sign": {"agree": 3, "disagree": 0}, "on_each_pair's_order": {"agree": 3, "disagree": 0}, "mean_difference": -0.00333, "mean_absolute_difference_as_percent_of_the_mean_size": 2.7, "mean_absolute_difference_in_changes_between_members_as_percent_of_their_mean_size": 7.7}, "CCSD(T) against ωB97M-V": {"on_each_member's_sign": {"agree": 3, "disagree": 0}, "on_each_pair's_order": {"agree": 3, "disagree": 0}, "mean_difference": -0.0467, "mean_absolute_difference_as_percent_of_the_mean_size": 1.4, "mean_absolute_difference_in_changes_between_members_as_percent_of_their_mean_size": 3.3}}}, {"quantity": "the threshold at 0 K of dissociative ionisation, in eV", "methods_and_checks": ["A threshold is the least energy that an electron has to bring for the parts at rest, with no barrier or resonance calculated, and a negative one means that the step gives out energy. Single points in PySCF, in a triple-zeta basis with diffuse functions (quadruple zeta for CCSD(T)), on ωB97X-D3(BJ) structures, with a shared spin–orbit shift and, unless the value is vertical, zero-point energy. A member may never have been made. Each ion has the lowest form that any start reached. Other isomers weren't searched for, and may lie lower. The check that follows covers only the members that are marked as within it. On 16 measured thresholds of dissociative ionisation (of halomethanes, three hydrides and three carbonyls), ωB97M-V is off by a mean of 0.25 eV (2.1%), which passes the limit of 3% that was set beforehand, as do its trends."], "members": [{"member": "e⁻ + BH2(iPr) → BH(iPr)⁺ (rearranged) + H + 2 e⁻ (X = H)", "note": "BH(iPr)⁺ has 1 new B–C contact at a bonding distance (1.75 Å). So this value isn't comparable with an intact ion's.", "ωB97M-V": 10.96, "PBE0-D3(BJ)": 10.88, "r²SCAN-D4": 10.87, "B2GP-PLYP-D3(BJ)": 10.98, "CCSD(T)": 11.12}, {"member": "e⁻ + BMe2(iPr) → BMe(iPr)⁺ + CH3 + 2 e⁻ (X = Me)", "ωB97M-V": 10.2, "PBE0-D3(BJ)": 10.17, "r²SCAN-D4": 10.01, "B2GP-PLYP-D3(BJ)": 10.13, "CCSD(T)": 10.31}, {"member": "e⁻ + B(iPr)Cl2 → B(iPr)Cl⁺ + Cl + 2 e⁻ (X = Cl)", "ωB97M-V": 11.64, "PBE0-D3(BJ)": 11.68, "r²SCAN-D4": 11.66, "B2GP-PLYP-D3(BJ)": 11.57, "CCSD(T)": 11.69}], "agreement": {"margin": 0.05, "all methods": {"on_each_member's_sign": {"agree": 3, "disagree": 0}, "on_each_pair's_order": {"agree": 3, "disagree": 0}}, "PBE0-D3(BJ) against ωB97M-V": {"on_each_member's_sign": {"agree": 3, "disagree": 0}, "on_each_pair's_order": {"agree": 3, "disagree": 0}, "mean_difference": -0.0233, "mean_absolute_difference_as_percent_of_the_mean_size": 0.5, "mean_absolute_difference_in_changes_between_members_as_percent_of_their_mean_size": 8.3}, "r²SCAN-D4 against ωB97M-V": {"on_each_member's_sign": {"agree": 3, "disagree": 0}, "on_each_pair's_order": {"agree": 3, "disagree": 0}, "mean_difference": -0.0867, "mean_absolute_difference_as_percent_of_the_mean_size": 0.9, "mean_absolute_difference_in_changes_between_members_as_percent_of_their_mean_size": 14.6}, "B2GP-PLYP-D3(BJ) against ωB97M-V": {"on_each_member's_sign": {"agree": 3, "disagree": 0}, "on_each_pair's_order": {"agree": 3, "disagree": 0}, "mean_difference": -0.04, "mean_absolute_difference_as_percent_of_the_mean_size": 0.5, "mean_absolute_difference_in_changes_between_members_as_percent_of_their_mean_size": 6.2}, "CCSD(T) against ωB97M-V": {"on_each_member's_sign": {"agree": 3, "disagree": 0}, "on_each_pair's_order": {"agree": 3, "disagree": 0}, "mean_difference": 0.107, "mean_absolute_difference_as_percent_of_the_mean_size": 1.0, "mean_absolute_difference_in_changes_between_members_as_percent_of_their_mean_size": 7.6}}}, {"quantity": "the threshold at 0 K of dissociative attachment, with the electron on what remains, in eV", "methods_and_checks": ["A threshold is the least energy that an electron has to bring for the parts at rest, with no barrier or resonance calculated, and a negative one means that the step gives out energy. Single points in PySCF, in a triple-zeta basis with diffuse functions (quadruple zeta for CCSD(T)), on ωB97X-D3(BJ) structures, with a shared spin–orbit shift and, unless the value is vertical, zero-point energy. A member may never have been made. Each ion has the lowest form that any start reached. Other isomers weren't searched for, and may lie lower. Thresholds of attachment aren't checked against measurements."], "members": [{"member": "e⁻ + BH2(iPr) → BH(iPr)⁻ + H (X = H)", "note": "The methods disagree on the spin of BH(iPr)⁻: the triplet is lower in PBE0-D3(BJ) and r²SCAN-D4, by up to 0.10 eV. The relaxed BH(iPr)⁻ is taken as the singlet in every method.", "ωB97M-V": 4.26, "PBE0-D3(BJ)": 4.23, "r²SCAN-D4": 4.08, "B2GP-PLYP-D3(BJ)": 4.31, "CCSD(T)": 4.19}, {"member": "e⁻ + BMe2(iPr) → BMe(iPr)⁻ + CH3 (X = Me)", "ωB97M-V": 4.33, "PBE0-D3(BJ)": 4.31, "r²SCAN-D4": 4.12, "B2GP-PLYP-D3(BJ)": 4.28, "CCSD(T)": 4.15}, {"member": "e⁻ + B(iPr)Cl2 → B(iPr)Cl⁻ + Cl (X = Cl)", "ωB97M-V": 4.53, "PBE0-D3(BJ)": 4.63, "r²SCAN-D4": 4.62, "B2GP-PLYP-D3(BJ)": 4.56, "CCSD(T)": 4.41}], "agreement": {"margin": 0.05, "all methods": {"on_each_member's_sign": {"agree": 3, "disagree": 0}, "on_each_pair's_order": {"agree": 2, "disagree": 0, "too_close_to_tell": 1}}, "PBE0-D3(BJ) against ωB97M-V": {"on_each_member's_sign": {"agree": 3, "disagree": 0}, "on_each_pair's_order": {"agree": 3, "disagree": 0}, "mean_difference": 0.0167, "mean_absolute_difference_as_percent_of_the_mean_size": 1.1, "mean_absolute_difference_in_changes_between_members_as_percent_of_their_mean_size": 48.1}, "r²SCAN-D4 against ωB97M-V": {"on_each_member's_sign": {"agree": 3, "disagree": 0}, "on_each_pair's_order": {"agree": 2, "disagree": 0, "too_close_to_tell": 1}, "mean_difference": -0.1, "mean_absolute_difference_as_percent_of_the_mean_size": 3.7, "mean_absolute_difference_in_changes_between_members_as_percent_of_their_mean_size": 111.1}, "B2GP-PLYP-D3(BJ) against ωB97M-V": {"on_each_member's_sign": {"agree": 3, "disagree": 0}, "on_each_pair's_order": {"agree": 2, "disagree": 0, "too_close_to_tell": 1}, "mean_difference": 0.01, "mean_absolute_difference_as_percent_of_the_mean_size": 1.0, "mean_absolute_difference_in_changes_between_members_as_percent_of_their_mean_size": 37.0}, "CCSD(T) against ωB97M-V": {"on_each_member's_sign": {"agree": 3, "disagree": 0}, "on_each_pair's_order": {"agree": 2, "disagree": 0, "too_close_to_tell": 1}, "mean_difference": -0.123, "mean_absolute_difference_as_percent_of_the_mean_size": 2.8, "mean_absolute_difference_in_changes_between_members_as_percent_of_their_mean_size": 40.7}}}]}